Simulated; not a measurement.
{"formula": "KClO4", "space_group": "Pnma", "property": "electric field gradients and quadrupole couplings", "method": {"name": "r²SCAN", "program": "dft", "known_error": "In our tests on 74 crystals, 83 quadrupole couplings of various elements lay typically 10% from the measured ones, and within 25% four times in five, though small ones can be far off."}, "notes": ["The gradients are for atoms at rest. Vzz is the tensor's principal value of largest size. A coupling is the size of eQVzz/h, for the isotope's tabulated quadrupole moment Q (Stone, IAEA, INDC(NDS)-0833, 2021). A site's number counts its element's sites in the structure's order.", "The remaining notes are on the crystal's structure and ground state.", "The gap in r²SCAN is typically 20 to 30% too narrow, by our tests."], "caution": "The crystal's structure or ground state is in some doubt; see the notes after the results.", "structure": {"cell": {"a": 8.788, "b": 5.636, "c": 7.238}, "sites": [["K", "4c", 0.1807, 0.25, 0.1593], ["Cl", "4c", 0.0701, 0.25, 0.6874], ["O", "4c", 0.1951, 0.25, 0.5571], ["O", "4c", 0.4264, 0.25, 0.9084], ["O", "8d", 0.0809, 0.0406, 0.8041]], "relaxed_in": "r²SCAN", "starting_structure": "a measured one from the Crystallography Open Database"}, "values": {"sites": {"K": {"Vzz_1e21_V_per_m2": -0.8, "asymmetry": 0.39, "isotope": "39K", "quadrupole_coupling_size_MHz": 1.17, "highest_NQR_line_MHz": 0.601}, "Cl": {"Vzz_1e21_V_per_m2": -0.18, "asymmetry": 0.72, "Vzz_axis": "towards a neighbouring O", "isotope": "35Cl", "quadrupole_coupling_size_MHz": 0.356, "highest_NQR_line_MHz": 0.193}, "O1": {"Vzz_1e21_V_per_m2": 19.6, "asymmetry": 0.01, "isotope": "17O", "quadrupole_coupling_size_MHz": 12.2, "highest_NQR_line_MHz": 3.65}, "O2": {"Vzz_1e21_V_per_m2": 19.4, "asymmetry": 0.0, "isotope": "17O", "quadrupole_coupling_size_MHz": 12.0, "highest_NQR_line_MHz": 3.61}, "O3": {"Vzz_1e21_V_per_m2": 19.8, "asymmetry": 0.01, "isotope": "17O", "quadrupole_coupling_size_MHz": 12.2, "highest_NQR_line_MHz": 3.67}}}, "ground_state": {"method": "r²SCAN", "program": "dft", "energy_above_hull_meV_per_atom": 28, "magnetic_order": "none"}, "notes_on_the_results": {"notes": ["By Löwdin's projections, Cl's p orbital along the axis of Vzz holds 1.00 electrons, and the two across it 1.01 each on average. These counts move charge from anions to cations, so they compare only between sites with like neighbours, and to about 0.03 electron. In our tests an imbalance of under 0.2 electron followed the gradient poorly.", "The remaining notes are on the crystal's structure and ground state.", "Only estimates put some other structures of this formula higher, so one may still be lower. They rest partly on a stored DFT result in the DFT code's r²SCAN+rVV10, shifted by a fit to the scale of the DFT code's r²SCAN, and partly on structures that a learned potential relaxed, and DFT didn't."]}, "run_times": {"this_property": ["r²SCAN single point with electric field gradients (24 atoms, 120 k-points): 7 s on 16 vCPUs (AMD EPYC).", "r²SCAN single point (24 atoms, 120 k-points): 13 s on 16 vCPUs (AMD EPYC).", "Together these used 5.3 vCPU-minutes."]}}